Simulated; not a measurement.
{"formula": "ZnCr2Se2S2", "space_group": "F-43m", "property": "electric field gradients and quadrupole couplings", "method": {"name": "r²SCAN", "program": "dft", "known_error": "In our tests on 74 crystals, none a known magnet or with a U, 83 quadrupole couplings lay typically 10% from the measured ones, but small ones can be far off, and in four salts with nearly degenerate d orbitals Fe's Mössbauer splittings were mostly 1.6 to 3 times too large."}, "notes": ["The gradients are for atoms at rest. Vzz is the tensor's principal value of largest size. A coupling is the size of eQVzz/h, for the isotope's tabulated quadrupole moment Q (Stone, IAEA, INDC(NDS)-0833, 2021). A site's number counts its element's sites in the structure's order.", "The gradients are those of the magnetic state, whose order, uneven filling of the orbitals or slight distortion can give a site a gradient or an asymmetry that the structure's symmetry forbids. Where it makes a site's atoms differ, the largest is given. An NQR line leaves out the hyperfine field of that order, which would split it.", "The remaining notes are on the crystal's structure and ground state.", "r²SCAN can choose the wrong magnetic order, or give one to a crystal that really has none."], "caution": "The crystal's structure or ground state is in some doubt; see the notes after the results.", "values": {"sites": {"Zn1": {"Vzz_1e21_V_per_m2": 0.143, "asymmetry": 0.0, "isotope": "67Zn", "quadrupole_coupling_size_MHz": 0.422, "highest_NQR_line_MHz": 0.127}, "Zn2": {"Vzz_1e21_V_per_m2": 0.3, "asymmetry": 0.0, "isotope": "67Zn", "quadrupole_coupling_size_MHz": 0.885, "highest_NQR_line_MHz": 0.265}, "Cr": {"Vzz_1e21_V_per_m2": 0.35, "asymmetry": 0.54, "isotope": "53Cr", "quadrupole_coupling_size_MHz": 1.28, "highest_NQR_line_MHz": 0.672}, "Se": {"Vzz_1e21_V_per_m2": 5.17, "asymmetry": 0.06}, "S": {"Vzz_1e21_V_per_m2": 3.87, "asymmetry": 0.01, "Vzz_axis": "along ⟨111⟩ (towards a neighbouring Zn)", "isotope": "33S", "quadrupole_coupling_size_MHz": 6.49, "highest_NQR_line_MHz": 3.25}}}, "structure": {"cell": {"a": 10.255}, "sites": [["Zn", "4a", 0, 0, 0], ["Zn", "4c", 0.25, 0.25, 0.25], ["Cr", "16e", 0.6199, 0.6199, 0.6199], ["Se", "16e", 0.8652, 0.8652, 0.8652], ["S", "16e", 0.3839, 0.3839, 0.3839]], "relaxed_in": "r²SCAN", "starting_structure": "a calculated one from the Materials Project"}, "ground_state": {"method": "r²SCAN", "program": "dft", "energy_above_hull_meV_per_atom": 11, "magnetic_order": "antiferromagnetic"}, "notes_on_the_results": {"notes": ["Among the atoms of S, Vzz lies along 4 different directions.", "By Löwdin's projections, S's p orbital along the axis of Vzz holds 1.62 electrons, and the two across it 1.63 each on average. These counts move charge from anions to cations, so they compare only between sites with like neighbours, and to about 0.03 electron. In our tests an imbalance of under 0.2 electron followed the gradient poorly.", "The remaining notes are on the crystal's structure and ground state.", "In its magnetic order, a distortion strains the crystal by up to 0.3% and shifts atoms by up to 0.01 Å, which is averaged out in the structure that is given.", "Without a U, the gap in r²SCAN of a compound with moments on an open d shell can be several times too narrow."]}, "run_times": {"this_property": ["r²SCAN single point with electric field gradients (28 atoms, 108 k-points, spin-polarised): 75 s on 16 vCPUs (AMD EPYC).", "r²SCAN single point (28 atoms, 108 k-points, spin-polarised): 85 s on 16 vCPUs (AMD EPYC).", "Together these used 43 vCPU-minutes."]}}